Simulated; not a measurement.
{"formula": "Ta2Co2GaSb", "space_group": "I-42d", "property": "lattice thermal conductivity", "of": {"temperature_K": 600}, "method": {"name": "the phonons' Boltzmann equation with three-phonon, four-phonon and isotope scattering, and wave-like tunnelling between branches, on forces from r²SCAN", "program": "The DFT code, phono3py 4.13 and FourPhonon 1.3, with our own scripts for the force constants", "known_error": "In our test of r²SCAN near 300 K on 44 crystals that are bonded in three dimensions, it lay typically 13% above single crystals' measured values and 50% above polycrystals', and one in ten was off by a factor of 2."}, "notes": ["The crystal is taken as perfectly ordered, and any mixing of its elements on one kind of site, as in a solid solution, would usually lower the conductivity, and greatly if their masses differ widely.", "The conductivity is a mean over directions, for the perfect lattice as it is at 0 K, whether or not that survives to this temperature.", "The force constants were fitted to the forces in 118 randomly displaced supercells, with Born charges found by perturbation theory with r²SCAN.", "The strongest bonds set the cubic forces' share, which says little of a loosely held atom.", "The carriers' medians are weighted by the heat that each mode carries, and that of the free path needn't be the product of the other two. These medians follow whichever modes still carry the heat, so more scattering can raise them.", "Branches are counted from the lowest at each wavevector.", "The phonons' mesh has 810 wavevectors, and a listed mode's share of the heat is that of all its equivalent wavevectors together. The modes nearest Γ also stand for the longer waves that the mesh misses, so their shares, and those of the lowest frequencies, depend on the mesh.", "Tunnelling between branches is in the conductivity, and is left out of the shares of the heat and of the medians.", "Wavevectors q are in the reciprocal axes of the conventional cell.", "The values leave out spin–orbit coupling.", "The remaining notes are on the crystal's structure and ground state.", "In an intermetallic compound, boride, carbide or silicide of a transition metal, the gap in r²SCAN can be too wide as well as too narrow."], "structure": {"cell": {"a": 5.809, "c": 11.577}, "sites": [["Ta", "8c", 0, 0, 0.2428], ["Co", "8d", 0.2501, 0.25, 0.125], ["Ga", "4a", 0, 0, 0], ["Sb", "4b", 0, 0, 0.5]], "relaxed_in": "r²SCAN", "starting_structure": "a calculated one from the Open Quantum Materials Database"}, "values": {"conductivity_W_per_m_K": 7.7, "conductivity_by_axis_W_per_m_K": {"a": 8.0, "b": 8.0, "c": 7.1}, "isotopically_pure_conductivity_W_per_m_K": 7.7, "conductivity_in_100_nm_grains_W_per_m_K": 5.1, "conductivity_by_axis_within_one_100_nm_grain_W_per_m_K": {"a": 5.4, "b": 5.4, "c": 4.5}, "frequency_below_which_heat_is_carried_in_100_nm_grains_cm-1": {"50%": 81, "90%": 172}, "percent_of_heat_by_the_lowest_three_branches_in_100_nm_grains": 68, "lattice_thermal_diffusivity_mm2_per_s": 3.1, "isochoric_heat_capacity_MJ_per_m3_K": 2.49, "heat_carriers": {"median_free_path_nm": 40, "median_speed_km_per_s": 2.8, "median_lifetime_ps": 12, "percent_of_heat_capacity_that_carries_half_the_heat": 1.2}, "frequency_below_which_heat_is_carried_cm-1": {"50%": 68, "90%": 141}, "percent_of_heat_by_frequency_cm-1": {"0 to 20": 7, "20 to 40": 14, "40 to 60": 22, "60 to 80": 20, "80 to 100": 15, "100 to 120": 7, "120 to 140": 5, "140 to 160": 3, "160 to 180": 2, "over 180": 5}, "percent_of_heat_by_branch": {"1": 24, "2": 27, "3": 27, "4": 2, "5": 1, "6": 1, "7 to 36": 17}, "modes_that_carry_the_most_heat": [{"branch": 3, "at": "q = (1/9, 0, 1/5)", "equivalent_wavevectors": 8, "frequency_cm-1": 45, "speed_km_per_s": 5.1, "lifetime_ps": 34, "percent_of_heat": 4.0}, {"branch": 3, "at": "q = (1/9, 0, 0)", "equivalent_wavevectors": 4, "frequency_cm-1": 34, "speed_km_per_s": 5.3, "lifetime_ps": 50, "percent_of_heat": 3.9}, {"branch": 2, "at": "q = (1/9, 0, 0)", "equivalent_wavevectors": 4, "frequency_cm-1": 19, "speed_km_per_s": 2.9, "lifetime_ps": 100, "percent_of_heat": 2.4}, {"branch": 3, "at": "q = (1/9, 1/9, 1/5)", "equivalent_wavevectors": 8, "frequency_cm-1": 56, "speed_km_per_s": 5.0, "lifetime_ps": 22, "percent_of_heat": 2.2}, {"branch": 1, "at": "q = (1/9, 0, 0)", "equivalent_wavevectors": 4, "frequency_cm-1": 18, "speed_km_per_s": 2.9, "lifetime_ps": 98, "percent_of_heat": 2.2}, {"branch": 3, "at": "q = (2/9, 1/9, 1/5)", "equivalent_wavevectors": 16, "frequency_cm-1": 79, "speed_km_per_s": 4.6, "lifetime_ps": 13, "percent_of_heat": 1.9}, {"branch": 3, "at": "q = (0, 0, 1/5)", "equivalent_wavevectors": 2, "frequency_cm-1": 31, "speed_km_per_s": 5.4, "lifetime_ps": 50, "percent_of_heat": 1.7}, {"branch": 1, "at": "q = (1/9, 0, 1/5)", "equivalent_wavevectors": 8, "frequency_cm-1": 25, "speed_km_per_s": 2.9, "lifetime_ps": 44, "percent_of_heat": 1.6}], "heat_capacity_weighted_anharmonic_linewidth_percent_of_frequency": 1.0, "cubic_forces_at_classical_thermal_displacements_percent_of_harmonic": 16, "four_phonon_percent_of_heat_carrying_phonons_scattering": 4, "tunnelling_percent_of_conductivity": 3}, "ground_state": {"method": "r²SCAN", "program": "dft", "energy_above_hull_meV_per_atom": 0, "magnetic_order": "none"}, "notes_on_the_results": {"notes": ["The conductivity would be 4% higher without four-phonon scattering, and unchanged in the relaxation-time approximation.", "Our own correction for the longest sound waves, which phono3py's mesh samples poorly, gives 10% of the conductivity.", "The grains' walls are taken to scatter every phonon. The conductivity in grains includes 0.25 W/(m K) of tunnelling, which was calculated again with the walls' scattering added to the modes' widths. The values by axis within one grain include tunnelling.", "Tunnelling isn't calculated again for the mean values without four-phonon scattering and with one isotope of each element, but is held at 0.25 W/(m K).", "By the fitted force constants, the lowest optical mode at Γ is 101 cm⁻¹, moving the atoms mostly along c, with 65% of its kinetic energy on Ta and 24% on Sb; and the lowest mode of the waves that double the cell, at the zone-boundary point q = (0, 0, 1), is 75 cm⁻¹, moving the atoms mostly perpendicular to c, with 58% of its kinetic energy on Ta, 17% on Sb, 13% on Co and 12% on Ga. A mode can be low because its atoms are heavy, so these shares needn't show which atom is held most loosely.", "A separate calculation of its harmonic spectrum, by frozen waves, found no imaginary mode at its own wavevectors."]}, "run_times": {"this_property": ["Drawing of randomly displaced supercells: 2 s on 4 vCPUs (AMD EPYC).", "r²SCAN single point, 98 runs: from 11 s (36 atoms, 18 k-points) to 38 s (36 atoms, 32 k-points) on 16 vCPUs, summing to 33 min.", "r²SCAN single point, 24 runs (36 atoms): from 16 s (9 k-points) to 33 s (12 k-points) on 4 vCPUs (AMD EPYC), summing to 11 min.", "r²SCAN DFPT permittivity and Born charges with their ground state (12 atoms, 147 k-points, further k-points of its own for the field's response): 27 s on 16 vCPUs (AMD EPYC).", "phono3py and FourPhonon, phonon Boltzmann transport with three-phonon scattering and randomly sampled four-phonon processes, after a fit of force constants to given forces (12 atoms, 810 three-phonon q-points): 3.6 min on 16 vCPUs (Intel Xeon).", "Together these used 11 vCPU-hours."]}}